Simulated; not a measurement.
{"formula": "CaGeO3", "space_group": "P-1", "property": "point defect", "of": {"defect": "interstitial O"}, "method": {"name": "HSE06 supercell at one k-point, with the atoms relaxed from where r²SCAN left them after a search in PBEsol, and corrected for its size, with r²SCAN's changes of energy in a larger supercell of 150 atoms", "program": "VASP 6.6.1, with our DFT code for the band gap and the permittivities, and pydefect 0.10.1 for the correction", "known_error": "This sort of defect wasn't checked systematically, but donors' levels deeper than 0.1 eV were 0.3 eV from measured ones on average, and anion vacancies' 0.5 eV; those tests had no larger supercell and no relaxation in the hybrid."}, "notes": ["Charges from +2 to −2 were calculated, in a supercell of 60 atoms whose images lie 9.7 Å apart. There, at one mean-value k-point, away from Γ, VASP relaxed 90 defect structures with PBEsol, and then, with r²SCAN, the best at each charge that the defect held. A relaxation stops, often at its first step in the second functional, once it is predicted to gain under 4 meV more in the first or 8 meV in the second, and that gain is counted. One that runs out of steps may have up to 50 meV left. The size correction (after Kumagai and Oba) uses a static permittivity of 7.3 to 8.2 by axis.", "Each charge's spin was chosen at a k-point that splits degenerate levels, and in PBEsol unless another came close there, so a higher one may be the true one. Only its likeliest places were calculated, so a lower one may have been missed. Only the nearest neighbours are listed, so longer bonds may be left out.", "The remaining notes are on the crystal's structure and ground state.", "A real form can lie above another if it is made at high pressure or temperature. DFT can also misrank two forms, as r²SCAN puts rutile above anatase, and hcp Co above bcc.", "The gap in r²SCAN is typically 20 to 30% too narrow, by our tests."], "caution": "Some of these results are doubtful; see the notes after them.", "structure": {"cell": {"a": 7.301, "b": 7.543, "c": 8.135, "alpha": 103.48, "beta": 94.69, "gamma": 90.11}, "sites": [["Ca", "2i", 0.0305, 0.2536, 0.0124], ["Ca", "2i", 0.2586, 0.9268, 0.7078], ["Ca", "2i", 0.2613, 0.426, 0.7084], ["Ge", "2i", 0.2221, 0.5558, 0.3223], ["Ge", "2i", 0.2251, 0.1063, 0.3184], ["Ge", "2i", 0.4466, 0.7738, 0.0945], ["O", "2i", 0.026, 0.5735, 0.192], ["O", "2i", 0.0278, 0.0239, 0.1883], ["O", "2i", 0.2252, 0.6373, 0.538], ["O", "2i", 0.2304, 0.1267, 0.5321], ["O", "2i", 0.2594, 0.3197, 0.2707], ["O", "2i", 0.2892, 0.7257, 0.9194], ["O", "2i", 0.3165, 0.2292, 0.904], ["O", "2i", 0.4186, 0.6296, 0.2387], ["O", "2i", 0.421, 0.9969, 0.2261]], "relaxed_in": "r²SCAN", "starting_structure": "a measured one from the Crystallography Open Database"}, "values": {"host_band_gap_eV": 5.49, "stable_charges": [2, 1, 0, -2], "transition_levels": [{"charges": "+2/+1", "above_valence_band_eV": 1.24, "below_conduction_band_eV": 4.25}, {"charges": "+1/0", "above_valence_band_eV": 1.76, "below_conduction_band_eV": 3.74}, {"charges": "0/-2", "above_valence_band_eV": 2.86, "below_conduction_band_eV": 2.63}]}, "ground_state": {"method": "r²SCAN", "program": "our DFT code", "energy_above_hull_meV_per_atom": 12, "magnetic_order": "none"}, "notes_on_the_results": {"notes": ["VASP then relaxed the perfect cell and five of the defect's structures in HSE06, on the same lattice. The perfect cell's atoms moved by up to 0.02 Å, which gained 0.04 eV, and the defect's structures were given the same moves beforehand. The valence-band top is the perfect cell's highest level, moved by r²SCAN's step from its k-point to the true top. The gap of 5.49 eV is HSE06's by our DFT code on r²SCAN's structure, plus the 0.07 eV by which relaxing widened it at the cell's k-point.", "With r²SCAN, VASP also relaxed the states that are stable or nearly so in a larger supercell, of 150 atoms whose images lie 12.3 Å apart, and corrected them likewise. That changed their energies by +0.21 eV at +2, +0.09 eV at +1, +0.05 eV at 0, +0.03 eV at −1 and −0.05 eV at −2. HSE06 wasn't run in that cell, and its energies at those charges are given the same changes. A still larger cell might move a level by up to as much again, either way.", "As the Fermi level rises through the gap, the defect's charge goes from +2 to +1, then 0, then −2. (+2/+1) lies 1.24 eV above the valence-band top and 4.25 eV below the conduction-band bottom. (+1/0) lies 1.76 eV above the valence-band top and 3.74 eV below the conduction-band bottom. (0/−2) lies 2.86 eV above the valence-band top and 2.63 eV below the conduction-band bottom. It takes more than one electron at once (negative U), and there the charge −1 lies 0.38 eV higher.", "Counting from the valence-band top, the study from r²SCAN's energies, in HSE06's gap of 5.42 eV on r²SCAN's structure, has (+2/+1) at 1.06 eV; (+1/0) at 1.66 eV; (0/−2) at 2.74 eV.", "At a charge of −2, it has 3 Ge at 1.92 to 2.00 Å and 1 Ca at 2.51 Å, and 2 O atoms have moved 0.6 to 0.7 Å off their sites. At a charge of 0, it has 1 O at 1.50 Å and 1 Ge at 1.78 Å, and 2 O atoms have moved 0.8 to 0.9 Å off their sites. At a charge of +1, with one unpaired electron and 91% of the atoms' spin on two O, it has 1 O at 1.33 Å, and 3 O atoms have moved 0.8 to 0.9 Å off their sites. At a charge of +2, it has 2 O at 1.43 Å, and 4 O atoms have moved 0.9 to 1.1 Å off their sites.", "The defect's own relaxation in HSE06 gained 0.09 eV at +2, 0.18 eV at +1, 0.02 eV at 0, 0.08 eV at −1 and 0.02 eV at −2.", "The following capture's numbers are only for information, and aren't settled, since one of its two states isn't counted as stable. At a charge of −1 the defect can capture an electron from the conduction-band bottom, which frees 3.02 eV. The atoms then move, by 4.3 amu^½ Å in mass-weighted distance, and give 1.79 eV to phonons, so the emission peaks at 1.23 eV. Of that relaxation, 0.42 eV is the correction for the cell's size, mostly for the ions' polarisation beyond it. The motion and its forces are only those within the cell. By the forces that set off that motion, the phonons' mean energy is 57 meV, and so the Huang–Rhys factor is 31. That makes the band 0.76 eV wide at half its height in the cold, and 0.84 eV at 300 K. The two states' parabolas cross 0.21 eV up, which is the classical barrier to capture without light. Any error in HSE06's gap passes into these energies. This capture is at the level (−1/−2), 2.47 eV above the valence-band top and 3.02 eV below the conduction-band bottom. That isn't among the levels above, since the state at a charge of −1 misses being stable by 0.38 eV where it comes nearest. In that state, with one unpaired electron and 70% of the atoms' spin on one O, it has 3 Ge at 1.95 to 2.56 Å, 2 O at 2.35 Å and 1 Ca at 2.62 Å.", "At a charge of +2 at least one starting structure didn't settle, or rearranged the whole cell, and is left out.", "HSE06 often makes so wide a gap too narrow, by a few tenths of an eV or, in the widest, by over 2 eV, so levels may lie further from one edge or both than is given, and one just inside the true gap may be missed.", "The remaining notes are on the crystal's structure and ground state.", "The crystal lies 12 meV per atom above another structure of this formula, one from the Materials Project in space group I4_1/a."]}, "run_times": {"this_property": ["Our DFT code, r²SCAN single point (30 atoms, 24 k-points): 8 s on 16 vCPUs (AMD EPYC).", "Our DFT code, HSE06 single point with band energies (30 atoms, 18 k-points, bands at 6 k-points): 3.8 min on 16 vCPUs (AMD EPYC).", "Our DFT code, r²SCAN single point with band energies (30 atoms, 48 k-points, bands at 4 k-points): 12 s on 16 vCPUs (AMD EPYC).", "Our DFT code, r²SCAN DFPT Γ-point phonons, permittivity and Born charges with their ground state (30 atoms, 24 k-points, further k-points of its own for the field's response): 2.0 min on 16 vCPUs (AMD EPYC).", "pydefect, finite-size charge corrections, 74 runs: 1 to 4 s each on 4 vCPUs, summing to 2.4 min.", "Its runs, timed or not, include those on the perfect crystal, and the semilocal search for the defect's structures."]}}